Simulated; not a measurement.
{"formula": "RhIrB", "space_group": "Fdd2", "property": "plasma frequency and Fermi velocity", "method": {"name": "r²SCAN", "program": "The DFT code and BoltzTraP2 26.3.1", "known_error": "In our tests on 28 metals, its plasma frequencies missed the measured ones by 13% in the median and were mostly too high, most of all in the magnets Fe and FeSn, at 1.7 and 2.6 times the measured."}, "notes": ["BoltzTraP2 interpolated the bands from 619 irreducible k-points. The sums over the Fermi surface are at 300 K, without spin–orbit coupling. The plasma frequency is Drude's, unscreened. All electrons are taken to have one mean free path λ, which isn't calculated. Correlations that make electrons heavier are left out.", "These are the figures of the magnetic order that is given, and can change much with that order."], "caution": "The crystal's structure or ground state is in some doubt; see the notes after the results.", "structure": {"cell": {"a": 8.614, "b": 10.149, "c": 6.602}, "sites": [["Rh", "16b", 0.072, 0.1144, 0], ["Ir", "16b", 0.0182, 0.1316, 0.4243], ["B", "16b", 0.0503, 0.2285, 0.7033]], "relaxed_in": "r²SCAN", "starting_structure": "a calculated one from the Alexandria database"}, "values": {"plasma_frequency_eV": 2.8, "rms_fermi_velocity_1e5_m_per_s": 2.01, "resistivity_times_mean_free_path_1e-16_ohm_m2": 14.4, "lowest_plasma_frequency_eV": 2.6, "highest_plasma_frequency_eV": 3.09, "resistivity_times_mean_free_path_along_best_axis_1e-16_ohm_m2": 13.2, "resistivity_times_mean_free_path_along_worst_axis_1e-16_ohm_m2": 15.8, "spin_polarisation_of_current_percent": 22}, "ground_state": {"method": "r²SCAN", "program": "dft", "energy_above_hull_meV_per_atom": 39, "magnetic_order": "ferromagnetic", "kind_of_order_is_decided_in_this_method": false}, "notes_on_the_results": {"notes": ["The plasma frequency is 3.09 eV along a, 2.68 along c and 2.60 along b, with a root mean square of 2.80.", "The resistivity times λ is 13.2 × 10⁻¹⁶ Ω m² along a, 14.5 along b and 15.8 along c, with a harmonic mean of 14.4.", "The mean plasma frequency is 2.19 eV for the majority spin and 1.75 eV for the minority spin, which add in squares. In these sums the two spins have 0.43 and 0.46 states per eV and atom, with root-mean-square velocities of 2.26 and 1.75 × 10⁵ m/s. With one relaxation time, the current's spin polarisation is 22%, in favour of the majority spin.", "The remaining notes are on the crystal's structure and ground state.", "Another structure of this formula, one from Alexandria in space group Pnma, lies 25 meV per atom below the crystal.", "The magnetic order is undecided, since the lowest states are too close to rank with confidence. DFT often gives a metal weak moments that the real one lacks, so this one's may not be real.", "Spin–orbit coupling takes the ground state's largest spin moment from 0.24 to 0.08 μB."]}, "run_times": {"this_property": ["r²SCAN single point with band energies, 6 runs (12 atoms, 9×9×9 k-mesh, spin-polarised): from 45 s (bands at 106 k-points) to 2.3 min (bands at 320 k-points) on 16 vCPUs (Intel Xeon), summing to 8.5 min.", "BoltzTraP2, band interpolation and Boltzmann transport, 3 runs (12 atoms, 16 bands): from 10 s (106 irreducible k-points) to 11 s (619 irreducible k-points) on 4 vCPUs (AMD EPYC), summing to 31 s.", "Together these used 2.3 vCPU-hours."]}}